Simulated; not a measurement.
{"formula": "YZn2Ga2", "space_group": "I4/mmm", "property": "relaxed structure and formation energy", "method": {"name": "r²SCAN", "program": "dft", "known_error": "On alloys and other crystals with few anions or none in our tests, it missed measured formation enthalpies by 0.05 eV per atom and volumes by 1.5% on average. Its competing phases and elements may have used any of our builds. Put on one zero, their energies agreed within 0.13 meV per atom in nine of ten, but about one magnetic run in fifty ended in another state."}, "notes": ["A learned potential took the relaxation's first steps, and DFT finished it. No distortion of lower symmetry was looked for, except any that an order of spins or orbitals brings, so the crystal may be unstable against one.", "The hull is built from a list of measured and predicted phases of these elements, in the same method. Most of those were relaxed by a learned potential and then loosely by DFT, which in a few left the potential's cell as it was.", "In our tests the cohesive energies of 22 transition metals missed by 0.4 eV per atom on average, and a compound carries its elements' errors in proportion.", "The states at the Fermi level are averaged over about 0.1 eV.", "The formation energy is relative to hcp Y (ferromagnetic in r²SCAN, unlike the real metal; the moments lower that metal by about 40 meV per Y atom), hcp Zn and α-Ga."], "values": {"formation_energy_eV_per_atom": -0.474, "energy_above_hull_meV_per_atom": 50, "cohesive_energy_eV_per_atom": 3.02, "band_gap_eV": 0.0, "states_at_fermi_level_per_eV_per_atom": 0.23, "unenhanced_sommerfeld_coefficient_mJ_per_K2_per_mol_of_atoms": 0.54, "density_g_per_cm3": 6.65, "volume_Å3_per_atom": 17.93, "magnetic_order": "none", "dimensions_of_bonding": 3, "is_polar": false, "nearest_neighbours_Å": {"Zn–Zn": 2.36, "Zn–Ga": 2.54, "Y–Zn": 3.12}, "neighbours": {"Y": "8 Zn at 3.12 Å and 8 Ga at 3.37 Å", "Zn": "1 Zn at 2.36 Å, 4 Ga at 2.54 Å and 4 Y at 3.12 Å", "Ga": "4 Zn at 2.54 Å, 4 Ga at 2.89 Å and 4 Y at 3.37 Å [distorted cuboctahedron]"}, "lowest_mixture_of_other_formulas": [{"formula": "Y2Zn5Ga3", "space_group": "Ibam", "share_of_atoms": 0.8, "formation_energy_eV_per_atom": -0.49, "structure_is_from": "Alexandria"}, {"formula": "YGa6", "space_group": "P4/nbm", "share_of_atoms": 0.112, "formation_energy_eV_per_atom": -0.345, "structure_is_from": "the Materials Project"}, {"formula": "Y3Ga8", "space_group": "C2/m", "share_of_atoms": 0.088, "formation_energy_eV_per_atom": -0.64, "structure_is_by_analogy": true}], "energy_above_that_mixture_meV_per_atom": 14}, "structure": {"cell": {"a": 4.086, "c": 10.739}, "sites": [["Y", "2a", 0, 0, 0], ["Zn", "4e", 0, 0, 0.3899], ["Ga", "4d", 0, 0.5, 0.25]], "relaxed_in": "r²SCAN", "before_relaxation": {"source": "a calculated one from the Open Quantum Materials Database", "space_group": "I4/mmm", "cell": {"a": 4.116, "c": 10.835}, "sites": [["Y", "2a", 0, 0, 0], ["Zn", "4e", 0, 0, 0.3904], ["Ga", "4d", 0, 0.5, 0.25]]}}, "notes_on_the_results": {"notes": ["The crystal lies 50 meV per atom above another structure of this formula, one built by analogy with a form of SmZn₂Ga₂, in space group I4/mmm too but with its atoms arranged differently. That structure has a formation energy of −0.524 eV per atom and 17.9 Å³ per atom, and is listed with 5 atoms in its primitive cell. On its own mesh of k-points, that structure's gap is zero in r²SCAN.", "No lower state came from starting with parallel spins."]}, "run_times": {"relaxation_and_ground_state": ["The learned potential PET-MAD, first guess at the structure, which DFT may not use (5 atoms): 10 s on 4 vCPUs (Intel Xeon).", "r²SCAN single point, 5 runs (5 atoms): from 6 s (400 k-points, light settings) to 10 s (972 k-points) on 4 vCPUs (AMD EPYC), summing to 39 s.", "r²SCAN relaxation, 2 runs (5 atoms): 15 s (512 k-points, 6 steps) and 15 s (972 k-points, 5 steps) on 4 vCPUs (AMD EPYC).", "r²SCAN single point with band energies (5 atoms, 512 k-points, bands at 210 k-points): 11 s on 4 vCPUs (AMD EPYC).", "Together these used 6.0 vCPU-minutes."]}}